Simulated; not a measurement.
{"formula": "SrLaMn2O6", "space_group": "I-42m", "property": "Bader charges", "method": {"name": "r²SCAN+U (U = 1.7 eV on Mn), with Bader's analysis of the density", "program": "our DFT code", "known_error": "In our tests on over 100 crystals, our DFT code's and VASP's mean charges of an element differed by 0.01 e in the median, and by about 0.3 e at most, in perchlorates, where our DFT code's match a calculation with all the electrons."}, "notes": ["A Bader charge is not an oxidation state: in a salt it's usually smaller, and in an alloy it also counts how the atoms share the space.", "Our own script averages the atoms' charges, and gives any maximum of the density on a bond between two like atoms of a non-metal or metalloid to those atoms.", "Electrons between the atoms, as in an electride, count as an atom's unless the density has a maximum there.", "The remaining notes are on the crystal's structure and ground state.", "r²SCAN+U can choose the wrong magnetic order, or give one to a crystal that really has none."], "caution": "The crystal's structure or ground state is in some doubt; see the notes after the results.", "structure": {"cell": {"a": 5.431, "c": 7.807}, "sites": [["Sr", "2a", 0, 0, 0], ["La", "2b", 0, 0, 0.5], ["Mn", "4d", 0, 0.5, 0.25], ["O", "4c", 0, 0.5, 0], ["O", "8i", 0.2156, 0.2156, 0.2553]], "relaxed_in": "r²SCAN+U (U = 1.7 eV on Mn)", "starting_structure": "a calculated one from the Alexandria database"}, "values": {"mean_charges_e": {"Sr": 1.62, "La": 2.17, "Mn": 1.91, "O": -1.27}, "mean_basin_volumes_Å3": {"Sr": 14.9, "La": 17.3, "Mn": 6.9, "O": 11.5}}, "ground_state": {"method": "r²SCAN+U", "program": "our DFT code", "energy_above_hull_meV_per_atom": 0, "magnetic_order": "ferromagnetic"}, "notes_on_the_results": {"notes": ["The remaining notes are on the crystal's structure and ground state.", "The crystal comes out as a metal with its U, which suits insulators: a U favours moments, and an order of charges or orbitals that would open a gap can be missed."]}, "run_times": {"this_property": ["Our DFT code, r²SCAN+U single point with Bader charges (10 atoms, 1,024 k-points, spin-polarised): 34 s on 16 vCPUs (AMD EPYC)."]}}